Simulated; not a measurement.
{"reaction": "Sn(dmp)2 → Sn(dmp) + dmp", "what": "Loss of dmp from bis(3-dimethylaminopropyl)tin as a radical, in the gas", "ligands": {"dmp": "3-dimethylaminopropyl"}, "about": "Each species is calculated as one uncharged molecule in vacuum, in its lowest form found, whatever its form in a real solid, liquid or vapour. Molecules are chosen to fill series, and some have never been made.", "series": ["Loss of dmp from M(dmp)2 as a radical, in the gas", "Loss of X from SnX2 as a radical, in the gas"], "method": {"program": "The DFT code, in Gaussian basis sets, with all electrons and scalar relativity (X2C).", "structures": "Shapes, conformers and spins were searched with the learned potential OrbMol-v2. The lowest few of each spin were then relaxed in PBE0-D3(BJ), which also gave the harmonic vibrations. That used x2c-TZVPPall on C and H, and the energies' basis on other atoms.", "energies": "Single points on those structures, each with a search for lower electronic states, in x2c-TZVPPall (quadruple zeta from K on) with added diffuse functions, and with no counterpoise correction. Open shells are unrestricted, and so is a singlet where that lowers it. Each species has the spin that is lowest in ωB97M-V, which is the main method. ωB97M(2) is a double hybrid.", "CCSD(T)": "On restricted Hartree–Fock orbitals, in x2c-TZVPPall, plus MP2's change on going to x2c-QZVPPall with added diffuse functions. Hf to Hg instead have cc-pwCVTZ-PP and cc-pwCVQZ-PP, with core potentials. The valence is correlated, with any shells just under it, and the rest is frozen. It isn't extrapolated to a complete basis.", "thermal_terms": "An ideal gas at 1 bar, of rigid rotors with PBE0-D3(BJ)'s unscaled harmonic vibrations. The entropy of modes under about 100 cm⁻¹ is damped by Grimme's formula. Only one conformer counts, so entropies and free energies of floppy molecules are rough. All the methods share these terms, and the spin–orbit shift.", "charges_and_bond_orders": "Intrinsic charges and spin populations come from the DFT code's own form of intrinsic atomic orbitals, and bond orders are Wiberg–Mayer indices in similar orbitals.", "spin_orbit_coupling": "Its shift is that of self-consistent two-component PBE0, in a triple-zeta basis with spin–orbit core potentials on heavy atoms. A light degenerate radical has its first-order lowering instead, and a free F, Cl or Br atom has its hydride's shift plus that lowering (an atom's from the DFT code's built-in PBE atom)."}, "check_against_measurements": "This reaction counts as unchecked, as the check had too few cases like it. On 36 measured main-group bond enthalpies (nearly all to H, halogens or alkyls, and none of them to Ga or In), ωB97M-V is off by a mean of 10 kJ/mol (3.1%), and passes the marks that were set beforehand.", "check_of_the_search": "Of 139 random reactions that were searched again, with 2.5 times the effort and other random starts, 0 of 263 species and 2 of 32 saddles came out over 4 kJ/mol lower. The largest fall in a barrier was 41 kJ/mol (13%). The reaction enthalpies moved by a mean of 0.1 kJ/mol (0.04%). That leaves out 1 whose repeat hadn't ended.", "products_less_reactants": {"enthalpy_at_298_K_kJ_per_mol": {"ωB97M-V": 268.4, "PBE0-D3(BJ)": 251.9, "r²SCAN-D4": 240.5, "ωB97M(2)": 272.3, "CCSD(T)": 268.3}, "agreement": "The 5 values agree on its sign. They span 32 kJ/mol, or 12% of ωB97M-V's.", "its_parts_kJ_per_mol": {"ωB97M-V electronic energy": 281.0, "spin–orbit shift": -0.9, "PBE0-D3(BJ) zero-point energy": -13.7, "heating to 298 K": 1.9}, "PBE0-D3(BJ)_entropy_at_298_K_J_per_mol_K": 225, "ωB97M-V_Gibbs_energy_at_1_bar_kJ_per_mol": {"298 K": 201, "500 K": 154, "700 K": 107}, "D3(BJ)_dispersion's_part_of_PBE0's_value_kJ_per_mol": 24.6}, "the_broken_bond_in_PBE0-D3(BJ)": {"ligand": "dmp", "binds": "by 2 of its 2 possible donor atoms", "distances_Å": {"Sn–C": 2.241, "Sn–N": 2.637}, "sum_of_those_bonds'_orders": 1.09, "ligand's_intrinsic_charge_e": -0.19, "ligand's_Bader_charge_e": -0.43, "electronic_energy_to_part_the_unrelaxed_fragments_kJ_per_mol": 314, "their_relaxation_afterwards_kJ_per_mol": {"the rest": -8, "the ligand": -43}}, "ceilings_on_the_rate": {"method": "A rough ceiling, as no path was searched: the equilibrium constant, times the rate at which the two products would rejoin if every collision of hard spheres 5 Å across did so, and at most kT/h. A barrier to rejoining, a change of spin or the need to line up makes the real rate lower, perhaps by powers of ten. It's the forward rate alone, in the high-pressure limit, so a small molecule at a reactor's pressure can be far slower, and a surface far faster. The rates aren't checked against measurements, and an error of 10 kJ/mol changes one 8-fold at 300 °C. The methods share their entropies, whose error can be tenfold too, and isn't in the spread.", "200 °C": {"log10_of_the_rate_per_s": {"ωB97M-V": -8.0, "PBE0-D3(BJ)": -6.2, "r²SCAN-D4": -4.9, "ωB97M(2)": -8.4, "CCSD(T)": -8.0}, "spread_across_methods_in_powers_of_ten": 3.5, "in_ωB97M-V": {"set_by": "the products' parting", "ΔH_kJ_per_mol": 267, "log10_of_the_prefactor_of_exp(−ΔH/RT)_per_s": 21.5}}, "300 °C": {"log10_of_the_rate_per_s": {"ωB97M-V": -2.8, "PBE0-D3(BJ)": -1.3, "r²SCAN-D4": -0.3, "ωB97M(2)": -3.2, "CCSD(T)": -2.8}, "spread_across_methods_in_powers_of_ten": 2.9, "in_ωB97M-V": {"set_by": "the products' parting", "ΔH_kJ_per_mol": 267, "log10_of_the_prefactor_of_exp(−ΔH/RT)_per_s": 21.5}}, "400 °C": {"log10_of_the_rate_per_s": {"ωB97M-V": 0.8, "PBE0-D3(BJ)": 2.1, "r²SCAN-D4": 3.0, "ωB97M(2)": 0.5, "CCSD(T)": 0.8}, "spread_across_methods_in_powers_of_ten": 2.5, "in_ωB97M-V": {"set_by": "the products' parting", "ΔH_kJ_per_mol": 266, "log10_of_the_prefactor_of_exp(−ΔH/RT)_per_s": 21.4}}}, "species": [{"species": "Sn(dmp)2", "name": "bis(3-dimethylaminopropyl)tin", "formula": "C10H24N2Sn", "spin": "singlet", "spins_tried": ["singlet", "triplet"], "starts_relaxed": {"by the learned potential": 38, "by DFT, until clearly higher": 5}, "in_PBE0-D3(BJ)": {"bonds_to_the_centre": [{"ligand": "dmp", "count": 1, "binds": "by 2 of its 2 possible donor atoms", "distances_Å": {"Sn–C": 2.243, "Sn–N": 2.609}, "sum_of_those_bonds'_orders": 1.11, "ligand's_intrinsic_charge_e": -0.19}, {"ligand": "dmp", "count": 1, "binds": "by 2 of its 2 possible donor atoms", "distances_Å": {"Sn–C": 2.241, "Sn–N": 2.637}, "sum_of_those_bonds'_orders": 1.09, "ligand's_intrinsic_charge_e": -0.19}], "angles_degrees": {"C–Sn–C": [93], "C–Sn–N": [76, 89, 90], "N–Sn–N": [158]}, "centre's_charge_e": {"intrinsic": 0.38, "Bader": 0.85}, "dipole_moment_D": 0.72, "highest_filled_level_eV": -4.66, "orbital_gap_eV": 4.45, "zero_point_energy_kJ_per_mol": 880.6, "entropy_at_298_K_J_per_mol_K": 541, "strongest_harmonic_infrared_bands_[cm⁻¹,km/mol]": [[2968, 84], [2983, 386], [3015, 177], [3036, 85], [3096, 87]], "atoms_Å": "Sn 0.000 0.000 0.000; C 2.147 -0.622 -0.190; C 2.529 -1.592 0.920; C 1.488 -2.682 1.108; N 0.183 -2.140 1.482; C 0.164 -1.672 2.858; C -0.877 -3.109 1.275; H 2.277 -1.106 -1.164; H 2.803 0.251 -0.171; H 3.489 -2.084 0.722; H 2.669 -1.054 1.863; H 1.817 -3.424 1.852; H 1.358 -3.211 0.160; H 0.354 -2.496 3.563; H 0.915 -0.899 3.009; H -0.810 -1.234 3.077; H -0.888 -3.433 0.235; H -1.841 -2.653 1.504; H -0.750 -3.993 1.919; C -0.659 -1.303 -1.700; C -0.187 -0.732 -3.030; C -0.477 0.753 -3.135; N 0.261 1.526 -2.135; C 1.644 1.728 -2.525; C -0.377 2.805 -1.877; H -0.254 -2.309 -1.560; H -1.750 -1.389 -1.693; H -0.661 -1.229 -3.885; H 0.888 -0.901 -3.152; H -1.542 0.915 -2.951; H -0.260 1.139 -4.144; H 1.717 2.346 -3.433; H 2.183 2.229 -1.720; H 2.132 0.774 -2.712; H 0.181 3.346 -1.112; H -1.389 2.643 -1.505; H -0.422 3.427 -2.783"}}, {"species": "Sn(dmp)", "name": "(3-dimethylaminopropyl)tin", "formula": "C5H12NSn", "spin": "doublet", "⟨S²⟩_in_ωB97M-V": 0.754, "spins_tried": ["doublet", "quartet"], "starts_relaxed": {"by the learned potential": 50, "by DFT, until clearly higher": 2}, "in_PBE0-D3(BJ)": {"bonds_to_the_centre": [{"ligand": "dmp", "count": 1, "binds": "by 2 of its 2 possible donor atoms", "distances_Å": {"Sn–C": 2.235, "Sn–N": 2.415}, "sum_of_those_bonds'_orders": 1.3, "ligand's_intrinsic_charge_e": -0.08}], "angles_degrees": {"C–Sn–N": [79]}, "centre's_charge_e": {"intrinsic": 0.08, "Bader": 0.38}, "centre's_intrinsic_spin_population": 1.0, "dipole_moment_D": 3.99, "highest_filled_level_eV": -3.77, "orbital_gap_eV": 2.75, "zero_point_energy_kJ_per_mol": 440.4, "entropy_at_298_K_J_per_mol_K": 396, "strongest_harmonic_infrared_bands_[cm⁻¹,km/mol]": [[1490, 26], [1500, 39], [3002, 50], [3010, 103], [3020, 108]], "atoms_Å": "Sn 0.000 0.000 0.000; C -1.855 0.426 -1.171; C -2.914 -0.585 -0.755; C -2.948 -0.733 0.753; N -1.655 -1.199 1.285; C -1.539 -0.899 2.710; C -1.483 -2.635 1.072; H -1.653 0.371 -2.243; H -2.194 1.443 -0.954; H -3.920 -0.299 -1.085; H -2.715 -1.557 -1.218; H -3.141 0.246 1.198; H -3.744 -1.413 1.086; H -1.614 0.177 2.863; H -0.568 -1.232 3.076; H -2.326 -1.404 3.284; H -2.242 -3.203 1.627; H -0.492 -2.936 1.411; H -1.562 -2.871 0.014"}}, {"species": "dmp", "name": "3-dimethylaminopropyl radical", "formula": "C5H12N", "smiles": "[CH2]CCN(C)C", "spin": "doublet", "⟨S²⟩_in_ωB97M-V": 0.753}], "run_times": ["search over shapes, conformers and spins, with the learned potential OrbMol-v2, 3 runs (18 to 37 atoms): 28 to 294 s each on 4 vCPUs (AMD EPYC).", "PBE0-D3(BJ) relaxations and vibrations, in the DFT code (37 atoms): 936 s on 16 vCPUs (AMD EPYC).", "single points in four functionals, with PBE0's charges and bond orders, in the DFT code (37 atoms): 250 s on 16 vCPUs (AMD EPYC).", "PBE0-D3(BJ) relaxations and vibrations, in the DFT code, 2 runs (18 to 19 atoms): 72 to 304 s each on 8 vCPUs (AMD EPYC).", "single points in four functionals, with PBE0's charges and bond orders, in the DFT code, 2 runs (18 to 19 atoms): 45 to 237 s each on 8 vCPUs (AMD EPYC).", "PBE0 single points without and with spin–orbit coupling, in the DFT code (37 atoms): 30 s on 16 vCPUs (AMD EPYC).", "CCSD(T) in a triple-zeta basis, and MP2 in a quadruple-zeta one, in the DFT code (37 atoms): 76 s on one H200.", "PBE0 single points without and with spin–orbit coupling, in the DFT code (19 atoms): 78 s on 8 vCPUs (AMD EPYC).", "CCSD(T) in a triple-zeta basis, and MP2 in a quadruple-zeta one, in the DFT code, in which at least one calculation stopped for want of memory (19 atoms): 307 s on 16 vCPUs (AMD EPYC).", "CCSD(T) in a triple-zeta basis, and MP2 in a quadruple-zeta one, in the DFT code (19 atoms): 1,117 s on 32 vCPUs (AMD EPYC).", "PBE0 single points without and with spin–orbit coupling, in the DFT code (18 atoms): 68 s on 4 vCPUs (AMD EPYC).", "CCSD(T) in a triple-zeta basis, and MP2 in a quadruple-zeta one, in the DFT code (18 atoms): 506 s on 16 vCPUs (AMD EPYC).", "PBE0-D3(BJ) single points of the two unrelaxed fragments, in the DFT code (19 atoms): 21 s on 8 vCPUs (AMD EPYC)."]}